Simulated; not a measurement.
{"material": "HfO2 with Ce on 37.5% of the cation sites, stress-free", "series": ["HfO2 with n Ce on cation sites, in a cell of 32 formula units, stress-free: the number n changes", "Fluorite oxides with 12 Ce on cation sites, in a cell of 32 formula units, stress-free: the host changes", "HfO2 with 12 X on cation sites, in a cell of 32 formula units, stress-free: the element X changes"], "method": "Plane-wave PAW DFT in our DFT code, with static nuclei, in a neutral periodic cell of 32 formula units, Hf20Ce12O64. Structures were searched with the learned potential PET-MAD, which also proposed the steps, and relaxed on r²SCAN+rVV10's forces at the k-point (¼, ¼, ¼). Values in r²SCAN, PBEsol and LDA are each relaxed again in that functional, on its own lattice, and HSE06's are single points on the r²SCAN+rVV10 structures. Energies, gaps and charges are taken on four k-points that include Γ, after a search for lower electronic states, which also tries spin in the main method, and in the others if the gap is narrow. A gap is between the last filled and the first empty level there, a defect's included. The smooth cutoff is centred at 570 eV, or 510 eV in HSE06. The cell's edges are free and its angles held, but for the monoclinic phase's own. The polar phase's long axis is a, its polar and spacer layers alternate along b, and its polar axis is c. Space groups are those of the pure oxides. Each phase was tested for a plateau by relaxing its atoms further, towards 0.001 eV/Å, and then its cell if they moved, and any fall of over 0.5 meV per formula unit was kept. The cations are in one fixed quasi-random arrangement. Coordinations are Hoppe's effective ones, with their weighted bond lengths. The search for the tetragonal phase leans against forms in which Hf and Zr lose their eighth bond, and of two searches for a sevenfold phase, one that keeps it whole is preferred to one that half collapses. Two cells' levels are lined up by the mean electrostatic potential at their O atoms. There is no vibrational, surface or interface energy.", "known_errors": ["The checks against measurements give mean differences, for r²SCAN+rVV10 unless another method is named. Our marks were set beforehand. A value's is in brackets, and changes between compositions or stresses have to be within 50% of their size, with 80% going the right way.", "The polar phase's lattice constants, against measured ones of HfO2 with Ce, Y or Zr and of ZrO2: 0.6% off on 16 values (mark 1%). This met our marks.", "The HSE06 gap, against a film of Hf0.5Zr0.5O2: 6% too high on 1 value (mark 10%). This met our marks.", "The tetragonal phase's energy over the monoclinic's at 0 K, against the heats of that change in hot HfO2 and ZrO2: 28% too high on 2 values (mark 30%); the change is 98% off. This missed our marks.", "Whether the dopants with which one lab found a high remanent polarisation (Y, La, Sr, Ba, Nd, Sm and Er) favour polar over monoclinic HfO2, at 6.25%, more than those with a low one (Al, Ga, In, Mg, Co and Ni): 42 of 42 pairs go the right way. This met our marks. The order within either group wasn't tested.", "Which way HfO2's phases move with more Y, Sr, Ba, Mg or Ce, against experiment: 5 of 6 go the right way. This met our marks. The wrong one is Mg's.", "Other dopants weren't checked, nor the effects of vacancies or strain.", "VASP's r²SCAN+rVV10 differs by 6% on 23 energies (of 36 meV per formula unit on average).", "In undoped crystals, on 33 energies (of 47 meV per formula unit on average), the differences from the RPA are 6% for r²SCAN+rVV10, 33% for r²SCAN, 13% for PBEsol, 35% for LDA and 50% for HSE06.", "A doped cell's stress-free phases are searched twice, the second time harder. So a lower form may remain.", "Another quasi-random arrangement of the dopants changed 84 energies between phases by 24% on average, and 28 meV per formula unit at most."], "doubts": ["Some of these results are doubtful; see the notes after them."], "energy_over_the_polar_phase_meV_per_formula_unit": {"antipolar orthorhombic (Pbca)": {"r²SCAN+rVV10": 1.0, "r²SCAN": 3.3, "HSE06": 8.4, "methods_agree_on_the_sign": "too close to tell among these, but the polar phase isn't kept in PBEsol and LDA"}, "tetragonal (P4₂/nmc)": {"r²SCAN+rVV10": -13.2, "r²SCAN": -10.0, "HSE06": -6.5, "methods_agree_on_the_sign": "yes among these, but the polar phase isn't kept in PBEsol and LDA"}}, "lowest_of_these": {"r²SCAN+rVV10": "tetragonal", "r²SCAN": "tetragonal", "HSE06": "tetragonal"}, "r²SCAN+rVV10_over_the_polar_phase_in_two_other_quasi_random_arrangements_searched_once_meV_per_formula_unit": ["no polar phase was found", {"antipolar": 6.8, "tetragonal": -26.0}], "changes": {"from": "HfO2, stress-free", "the antipolar orthorhombic (Pbca) phase's energy over the polar phase's, in meV per formula unit": {"r²SCAN+rVV10": 20.8, "r²SCAN": 19.3, "HSE06": 21.8, "methods_agree_on_the_sign": "yes among these, but the polar phase isn't kept in PBEsol and LDA"}, "the tetragonal (P4₂/nmc) phase's energy over the polar phase's, in meV per formula unit": {"r²SCAN+rVV10": -94.5, "r²SCAN": -92.7, "HSE06": -83.7, "methods_agree_on_the_sign": "yes among these, but the polar phase isn't kept in PBEsol and LDA"}, "the polar phase's gap, in eV": {"r²SCAN+rVV10": -2.78, "r²SCAN": -2.82, "HSE06": -2.43, "methods_agree_on_the_sign": "yes among these, but the polar phase isn't kept in PBEsol and LDA"}, "the polar phase's last filled and first empty levels, in eV": {"HSE06": [0.06, -2.37]}}, "phases": {"polar orthorhombic (Pca2₁)": {"search": "PET-MAD relaxed 51 starts, of which 49 kept this phase, and r²SCAN+rVV10 refined 2.", "r²SCAN+rVV10": {"a_b_c_A": [5.338, 5.194, 5.216], "volume_per_cation_site_A3": 36.15, "by_element": {"Ce": {"coordination": 6.9, "bond_A": 2.287, "bader_charge_e": 2.41}, "Hf": {"coordination": 6.6, "bond_A": 2.144, "bader_charge_e": 2.73}, "O": {"coordination": 3.3, "bond_A": 2.185, "bader_charge_e": -1.3}}, "mean_anion_shifts_from_fluorite_A": {"tetragonal_along_a": 0.281, "polar_along_c": 0.178, "antipolar_along_c": 0.184}, "rms_shift_from_the_pure_phase_A": 0.24}, "r²SCAN": {"a_b_c_A": [5.362, 5.206, 5.228]}, "gap_eV": {"r²SCAN+rVV10": 2.2, "r²SCAN": 2.16, "HSE06": 3.71}}, "monoclinic (P2₁/c)": {"search": "PET-MAD relaxed 27 starts, of which 0 kept this phase, and r²SCAN+rVV10 refined 2.", "not_found": "In r²SCAN+rVV10 it relaxed to a structure nearer to the tetragonal phase. It ended 0.27 Å rms from the pure tetragonal phase, with 0 atoms over 0.7 Å from its sites, and 21% of the way to the polar phase. That end lies at -12.6 meV per formula unit from the polar phase."}, "antipolar orthorhombic (Pbca)": {"search": "PET-MAD relaxed 51 starts, of which 51 kept this phase, and r²SCAN+rVV10 refined 2.", "r²SCAN+rVV10": {"a_b_c_A": [5.328, 5.194, 5.208], "volume_per_cation_site_A3": 36.03, "by_element": {"Ce": {"coordination": 6.9, "bond_A": 2.286, "bader_charge_e": 2.41}, "Hf": {"coordination": 6.8, "bond_A": 2.147, "bader_charge_e": 2.73}, "O": {"coordination": 3.3, "bond_A": 2.186, "bader_charge_e": -1.3}}}, "r²SCAN": {"a_b_c_A": [5.34, 5.208, 5.224]}, "PBEsol": {"a_b_c_A": [5.307, 5.194, 5.204]}, "LDA": {"a_b_c_A": [5.241, 5.158, 5.167]}, "gap_eV": {"r²SCAN+rVV10": 2.19, "r²SCAN": 2.15, "PBEsol": 1.92, "LDA": 2.0, "HSE06": 3.71}, "last_filled_and_first_empty_levels'_shifts_from_the_polar_phase_eV": {"HSE06": [-0.04, -0.04]}}, "tetragonal (P4₂/nmc)": {"search": "PET-MAD relaxed 51 starts, of which 51 kept this phase, and r²SCAN+rVV10 refined 5.", "r²SCAN+rVV10": {"a_b_c_A": [5.298, 5.195, 5.22], "volume_per_cation_site_A3": 35.91, "by_element": {"Ce": {"coordination": 7.5, "bond_A": 2.31, "bader_charge_e": 2.41}, "Hf": {"coordination": 6.6, "bond_A": 2.144, "bader_charge_e": 2.73}, "O": {"coordination": 3.4, "bond_A": 2.195, "bader_charge_e": -1.3}}, "rms_shift_from_the_pure_phase_A": 0.27, "share_of_Hf_and_Zr_with_eight_bonds_of_those_that_vacancies_allow": 0.3}, "r²SCAN": {"a_b_c_A": [5.322, 5.209, 5.233]}, "PBEsol": {"a_b_c_A": [5.28, 5.187, 5.211]}, "LDA": {"a_b_c_A": [5.226, 5.144, 5.168]}, "gap_eV": {"r²SCAN+rVV10": 2.25, "r²SCAN": 2.22, "PBEsol": 2.0, "LDA": 2.02, "HSE06": 3.73}, "last_filled_and_first_empty_levels'_shifts_from_the_polar_phase_eV": {"HSE06": [-0.06, -0.04]}}, "non-polar orthorhombic (Pbcn)": {"search": "PET-MAD relaxed 27 starts, of which 0 kept this phase, and r²SCAN+rVV10 refined 2.", "not_found": "In r²SCAN+rVV10 it relaxed to a structure nearer to the tetragonal phase. It ended 0.30 Å rms from the pure tetragonal phase, with 0 atoms over 0.7 Å from its sites, and 11% of the way to the antipolar phase. That end lies at -15.1 meV per formula unit from the polar phase."}}, "r²SCAN+rVV10_structure_of_the_polar_phase": {"cell_A": [[10.675, 0.0, 0.0], [0.0, 10.389, 0.0], [0.0, 0.0, 10.432]], "fractional_positions": {"Ce": "0.0157 0.0022 0.0040; 0.0120 0.9961 0.5070; 0.9973 0.2527 0.2602; 0.2422 0.5017 0.2521; 0.4880 0.2421 0.2476; 0.4956 0.4967 0.5114; 0.4928 0.7543 0.7573; 0.7597 0.2462 0.9991; 0.7412 0.5004 0.2606; 0.7477 0.4977 0.7558; 0.7537 0.7501 0.0088; 0.7534 0.7530 0.5052", "Hf": "0.9865 0.2471 0.7456; 0.0188 0.5157 0.9904; 0.0121 0.5147 0.4992; 0.9920 0.7385 0.2475; 0.9884 0.7416 0.7504; 0.2421 0.0026 0.2477; 0.2353 0.0105 0.7511; 0.2619 0.2436 0.9864; 0.2592 0.2359 0.4967; 0.2313 0.5101 0.7459; 0.2687 0.7423 0.0043; 0.2682 0.7481 0.5024; 0.5135 0.0075 0.9971; 0.5134 0.0058 0.4931; 0.4811 0.2370 0.7459; 0.5030 0.5005 0.9966; 0.4905 0.7439 0.2485; 0.7394 0.0077 0.2447; 0.7362 0.0157 0.7412; 0.7592 0.2377 0.4964", "O": "0.1508 0.1404 0.1239; 0.1277 0.1336 0.3769; 0.1385 0.1459 0.6301; 0.1167 0.1503 0.8700; 0.0807 0.4081 0.1480; 0.1412 0.3840 0.4148; 0.0694 0.4097 0.6674; 0.1755 0.4048 0.9095; 0.1352 0.6509 0.1179; 0.1136 0.6409 0.3775; 0.1357 0.6437 0.6212; 0.1167 0.6429 0.8693; 0.0845 0.9026 0.1852; 0.1879 0.8993 0.4201; 0.0857 0.9001 0.6860; 0.1889 0.9024 0.9201; 0.3851 0.0954 0.1184; 0.3647 0.1040 0.3778; 0.3866 0.1146 0.6191; 0.3613 0.1084 0.8704; 0.3338 0.3519 0.1354; 0.3801 0.3587 0.3919; 0.3242 0.3571 0.6503; 0.4211 0.3445 0.9021; 0.3942 0.6150 0.1243; 0.3612 0.6247 0.3778; 0.3715 0.6161 0.6332; 0.3560 0.6053 0.8824; 0.3282 0.8415 0.1765; 0.4339 0.8463 0.4193; 0.3300 0.8636 0.6620; 0.4239 0.8479 0.9341; 0.6350 0.1206 0.1200; 0.6152 0.1266 0.3738; 0.6350 0.1390 0.6197; 0.6036 0.1339 0.8646; 0.5847 0.3898 0.1435; 0.6419 0.3712 0.4070; 0.5754 0.3851 0.6688; 0.6599 0.4017 0.9153; 0.6288 0.6344 0.1319; 0.6086 0.6351 0.3759; 0.6297 0.6320 0.6303; 0.6063 0.6307 0.8853; 0.5868 0.8878 0.1475; 0.6693 0.9017 0.3935; 0.5971 0.8995 0.6386; 0.6620 0.9013 0.8881; 0.8814 0.1097 0.1289; 0.8554 0.1141 0.3743; 0.8832 0.1174 0.6231; 0.8628 0.1136 0.8621; 0.8409 0.3541 0.1571; 0.8947 0.3674 0.4177; 0.8260 0.3373 0.6572; 0.9235 0.3642 0.8974; 0.8968 0.6138 0.1235; 0.8753 0.6142 0.3758; 0.8931 0.6173 0.6252; 0.8757 0.6153 0.8762; 0.8405 0.8566 0.1709; 0.9278 0.8446 0.4073; 0.8430 0.8648 0.6670; 0.9268 0.8457 0.9100"}}, "notes_on_the_results": {"doubts": ["The cell that is listed as the polar phase is strongly distorted, and lies 39% of the way to the tetragonal phase. The other energies count from it.", "In PBEsol, the polar phase relaxed to a structure nearer to the tetragonal phase. It ended 0.29 Å rms from the pure tetragonal phase, with 0 atoms over 0.7 Å from its sites, and 12% of the way to the antipolar phase.", "In LDA, the polar phase relaxed to a structure nearer to the tetragonal phase. It ended 0.21 Å rms from the pure tetragonal phase, with 0 atoms over 0.7 Å from its sites, and 16% of the way to the antipolar phase.", "The cell that is listed as tetragonal is so only on average. It has distorted with the cell's own period, and only 30% of the Hf and Zr that could have eight bonds keep them. An undistorted tetragonal phase would lie higher."]}, "run_times": ["one phase's search with PET-MAD, and its r²SCAN+rVV10 relaxations in our DFT code, 20 runs (96 atoms): 171 to 858 s each on 8 vCPUs (AMD EPYC, Intel Xeon).", "tighter r²SCAN+rVV10 relaxations of the phases in our DFT code, 8 runs (96 atoms): 74 to 141 s each on 8 vCPUs (AMD EPYC, Intel Xeon).", "r²SCAN+rVV10 single points in our DFT code, with a search for lower electronic states and Bader charges (96 atoms): 1,170 s on 16 vCPUs (AMD EPYC).", "the phases, bands and saddle relaxed again in r²SCAN, in our DFT code, with steps from PET-MAD (96 atoms): 2,099 s on 8 vCPUs (AMD EPYC).", "tighter r²SCAN relaxations of the phases in our DFT code (96 atoms): 242 s on 8 vCPUs (AMD EPYC).", "r²SCAN single points in our DFT code, with a search for lower electronic states (96 atoms): 465 s on 16 vCPUs (AMD EPYC).", "the phases, bands and saddle relaxed again in PBEsol, in our DFT code, with steps from PET-MAD (96 atoms): 423 s on 8 vCPUs (AMD EPYC).", "tighter PBEsol relaxations of the phases in our DFT code (96 atoms): 137 s on 8 vCPUs (Intel Xeon).", "PBEsol single points in our DFT code, with a search for lower electronic states (96 atoms): 102 s on 16 vCPUs (AMD EPYC).", "the phases, bands and saddle relaxed again in LDA, in our DFT code, with steps from PET-MAD (96 atoms): 476 s on 8 vCPUs (AMD EPYC).", "tighter LDA relaxations of the phases in our DFT code (96 atoms): 127 s on 8 vCPUs (AMD EPYC).", "LDA single points in our DFT code, with a search for lower electronic states (96 atoms): 89 s on 16 vCPUs (Intel Xeon).", "HSE06 single points in our DFT code, with a search for lower electronic states (96 atoms): 93 s on one H200.", "r²SCAN+rVV10 single points in our DFT code, with a search for lower electronic states (96 atoms): 152 s on 16 vCPUs (AMD EPYC)."]}